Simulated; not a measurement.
{"formula": "Ca2TiO4", "space_group": "Fddd", "property": "lattice thermal conductivity", "of": {"temperature_K": 300}, "method": {"name": "the phonons' Boltzmann equation with three-phonon, four-phonon and isotope scattering, and wave-like tunnelling between branches, on forces from r²SCAN", "program": "The DFT code, phono3py 4.13 and FourPhonon 1.3, with our own scripts for the force constants", "known_error": "In our test of r²SCAN near 300 K on 44 crystals that are bonded in three dimensions, it lay typically 13% above single crystals' measured values and 50% above polycrystals', and one in ten was off by a factor of 2."}, "notes": ["The crystal is taken as perfectly ordered, and any mixing of its elements on one kind of site, as in a solid solution, would usually lower the conductivity, and greatly if their masses differ widely.", "The conductivity is a mean over directions, for the perfect lattice as it is at 0 K, whether or not that survives to this temperature.", "The force constants were fitted to the forces in 100 randomly displaced supercells, with Born charges found by perturbation theory with r²SCAN.", "The strongest bonds set the cubic forces' share, which says little of a loosely held atom.", "The carriers' medians are weighted by the heat that each mode carries, and that of the free path needn't be the product of the other two. These medians follow whichever modes still carry the heat, so more scattering can raise them.", "Branches are counted from the lowest at each wavevector.", "The phonons' mesh has 700 wavevectors, and a listed mode's share of the heat is that of all its equivalent wavevectors together. The modes nearest Γ also stand for the longer waves that the mesh misses, so their shares, and those of the lowest frequencies, depend on the mesh.", "Tunnelling between branches is in the conductivity, and is left out of the shares of the heat and of the medians.", "Wavevectors q are in the reciprocal axes of the conventional cell.", "The remaining notes are on the crystal's structure and ground state.", "In a wide-gap oxide of Ti, V, Nb, Ta, Mo or W, the gap in r²SCAN is typically 0 to 15% below the measured edge of absorption, by our tests."], "caution": "The crystal's structure or ground state is in some doubt; see the notes after the results.", "structure": {"origin_choice": 2, "cell": {"a": 6.374, "b": 10.242, "c": 12.304}, "sites": [["Ca", "16f", 0.125, 0.4365, 0.125], ["Ti", "8a", 0.125, 0.125, 0.125], ["O", "32h", 0.0361, 0.2596, 0.4498]], "relaxed_in": "r²SCAN", "starting_structure": "a calculated one from the Alexandria database"}, "values": {"conductivity_W_per_m_K": 5.2, "conductivity_by_axis_W_per_m_K": {"a": 3.9, "b": 5.6, "c": 6.1}, "isotopically_pure_conductivity_W_per_m_K": 5.2, "conductivity_in_100_nm_grains_W_per_m_K": 4.0, "conductivity_by_axis_within_one_100_nm_grain_W_per_m_K": {"a": 3.2, "b": 4.3, "c": 4.6}, "frequency_below_which_heat_is_carried_in_100_nm_grains_cm-1": {"50%": 93, "90%": 252}, "percent_of_heat_by_the_lowest_three_branches_in_100_nm_grains": 66, "lattice_thermal_diffusivity_mm2_per_s": 2.3, "isochoric_heat_capacity_MJ_per_m3_K": 2.25, "heat_carriers": {"median_free_path_nm": 21, "median_speed_km_per_s": 3.5, "median_lifetime_ps": 5.2, "percent_of_heat_capacity_that_carries_half_the_heat": 1.2}, "frequency_below_which_heat_is_carried_cm-1": {"50%": 80, "90%": 205}, "percent_of_heat_by_frequency_cm-1": {"0 to 50": 25, "50 to 100": 41, "100 to 150": 17, "150 to 200": 6, "200 to 250": 3, "250 to 300": 2, "300 to 350": 1, "over 350": 4}, "percent_of_heat_by_branch": {"1": 23, "2": 30, "3": 21, "4": 4, "5": 3, "6": 4, "7 to 42": 16}, "modes_that_carry_the_most_heat": [{"branch": 2, "at": "q = (0, 1/5, 1/5)", "equivalent_wavevectors": 4, "frequency_cm-1": 41, "speed_km_per_s": 5.0, "lifetime_ps": 33, "percent_of_heat": 3.2}, {"branch": 3, "at": "q = (0, 1/5, 0)", "equivalent_wavevectors": 2, "frequency_cm-1": 48, "speed_km_per_s": 7.2, "lifetime_ps": 24, "percent_of_heat": 2.9}, {"branch": 3, "at": "q = (0, 0, 1/5)", "equivalent_wavevectors": 2, "frequency_cm-1": 46, "speed_km_per_s": 8.3, "lifetime_ps": 20, "percent_of_heat": 2.5}, {"branch": 2, "at": "q = (1/7, 1/5, 1/5)", "equivalent_wavevectors": 8, "frequency_cm-1": 48, "speed_km_per_s": 4.2, "lifetime_ps": 16, "percent_of_heat": 2.1}, {"branch": 2, "at": "q = (0, 0, 1/5)", "equivalent_wavevectors": 2, "frequency_cm-1": 19, "speed_km_per_s": 3.5, "lifetime_ps": 90, "percent_of_heat": 2.0}, {"branch": 3, "at": "q = (0, 1/5, 1/5)", "equivalent_wavevectors": 4, "frequency_cm-1": 54, "speed_km_per_s": 6.3, "lifetime_ps": 11, "percent_of_heat": 1.7}, {"branch": 2, "at": "q = (0, 1/5, 2/5)", "equivalent_wavevectors": 4, "frequency_cm-1": 51, "speed_km_per_s": 5.9, "lifetime_ps": 14, "percent_of_heat": 1.5}, {"branch": 2, "at": "q = (0, 2/5, 1/5)", "equivalent_wavevectors": 4, "frequency_cm-1": 50, "speed_km_per_s": 6.4, "lifetime_ps": 11, "percent_of_heat": 1.4}], "heat_capacity_weighted_anharmonic_linewidth_percent_of_frequency": 2.7, "cubic_forces_at_classical_thermal_displacements_percent_of_harmonic": 16, "four_phonon_percent_of_heat_carrying_phonons_scattering": 6, "tunnelling_percent_of_conductivity": 11}, "ground_state": {"method": "r²SCAN", "program": "dft", "energy_above_hull_meV_per_atom": 47, "magnetic_order": "none"}, "notes_on_the_results": {"notes": ["The conductivity would be 6% higher without four-phonon scattering, and 1% higher in the relaxation-time approximation.", "Our own correction for the longest sound waves, which phono3py's mesh samples poorly, gives 9% of the conductivity.", "The grains' walls are taken to scatter every phonon. The conductivity in grains includes 0.57 W/(m K) of tunnelling, which was calculated again with the walls' scattering added to the modes' widths. The values by axis within one grain include tunnelling.", "Tunnelling isn't calculated again for the mean values without four-phonon scattering and with one isotope of each element, but is held at 0.57 W/(m K).", "By the fitted force constants, the lowest optical mode at Γ is 100 cm⁻¹, moving the atoms mostly along b, with 48% of its kinetic energy on Ca, 28% on Ti and 24% on O; and the lowest mode of the waves that double the cell, at the zone-boundary point q = (0, 0, 1), is 57 cm⁻¹, moving the atoms mostly along b, with 43% of its kinetic energy on Ca, 32% on O and 25% on Ti. A mode can be low because its atoms are heavy, so these shares needn't show which atom is held most loosely.", "A separate calculation of its harmonic spectrum, by frozen waves, found no imaginary mode at its own wavevectors.", "The remaining notes are on the crystal's structure and ground state.", "The crystal lies 47 meV per atom above another structure of this formula, one built by analogy with a form of Ca₂GeO₄, in space group Pnma."]}, "run_times": {"this_property": ["Drawing of randomly displaced supercells: 2 s on 4 vCPUs (Intel Xeon).", "r²SCAN single point, 72 runs: from 6 s (70 atoms, 4 k-points) to 20 s (42 atoms, 18 k-points) on 16 vCPUs, summing to 13 min.", "r²SCAN single point, 32 runs: from 11 s (42 atoms, 4 k-points) to 33 s (42 atoms, 2×2×2 k-mesh) on 4 vCPUs (AMD EPYC), summing to 11 min.", "r²SCAN DFPT permittivity and Born charges with their ground state (14 atoms, 45 k-points, further k-points of its own for the field's response): 9 s on 16 vCPUs (AMD EPYC).", "phono3py and FourPhonon, phonon Boltzmann transport with three-phonon scattering and randomly sampled four-phonon processes, after a fit of force constants to given forces (14 atoms, 700 three-phonon q-points): 5.2 min on 16 vCPUs (AMD EPYC).", "Together these used 5.5 vCPU-hours."]}}